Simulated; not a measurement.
{"material": "amorphous C₅₁Si₃₁H₁₈ at 2.512 g/cm³", "nominal_atomic_percent": {"C": 51.0, "H": 18.0, "Si": 31.0}, "how_its_cells_were_made": "Learned potentials (NEPs) cooled 6 melts of about 111 atoms (starting temperature 3700 to 4000 K) at 8.4 to 35 K/ps, at the stated density. Of several coolings of each, the amorphous one of lowest energy was annealed by the learned potential PET-MAD. The amorphous ones were 6 from the NEP fitted to PBEsol. VASP, in r²SCAN+rVV10 without spin, then relaxed each glass's atoms at 0 K. Springs hindered gas molecules from forming while it was hot. The density is an input. So fast a quench leaves far more dangling bonds than a real film has, and the composition may really crystallise or unmix.", "cell": "Number 1 of 6. One cell's values scatter about the glass's.", "atoms_in_the_cell": {"C": 57, "H": 20, "Si": 35}, "structure": {"method": "A learned potential's quench, last relaxed in r²SCAN+rVV10 by our DFT code.", "cubic_cell_side_angstrom": 10.372, "positions_angstrom": {"C": [[1.7, 5.07, 6.83], [4.67, 0.91, 8.98], [2.69, 1.82, 4.5], [5.72, 8.25, 3.27], [7.32, 5.87, 4.75], [4.98, 4.01, 7.97], [0.46, 7.74, 8.61], [2.26, 9.79, 6.56], [2.11, 8.21, 6.7], [0.05, 2.35, 6.23], [7.86, 8.86, 5.28], [7.03, 6.3, 7.89], [8.27, 10.02, 2.69], [6.31, 9.32, 0.62], [0.25, 4.96, 7.34], [1.44, 10.28, 7.75], [3.3, 6.55, 4.24], [5.67, 0.03, 5.74], [2.04, 3.0, 1.45], [2.02, 4.43, 5.5], [5.21, 8.02, 6.15], [6.92, 4.58, 10.36], [1.12, 4.62, 4.24], [1.77, 6.44, 1.71], [9.85, 5.63, 6.19], [9.3, 9.96, 0.28], [2.34, 5.41, 9.5], [7.67, 2.68, 4.44], [7.61, 7.18, 9.11], [10.22, 2.11, 9.18], [2.71, 2.64, 7.63], [7.69, 0.09, 7.83], [7.21, 10.27, 5.39], [5.45, 1.04, 3.22], [0.18, 0.31, 4.37], [1.94, 8.09, 8.39], [9.98, 8.41, 7.5], [5.5, 9.4, 6.84], [5.38, 1.59, 6.07], [10.32, 7.54, 4.14], [10.35, 4.4, 0.6], [2.23, 9.51, 8.81], [8.89, 0.44, 1.51], [0.0, 1.66, 3.43], [7.96, 0.67, 6.48], [3.23, 9.2, 4.0], [10.14, 1.24, 1.94], [9.98, 4.78, 4.63], [7.88, 3.68, 7.3], [4.62, 7.79, 8.9], [6.65, 9.47, 7.88], [2.86, 7.47, 1.24], [9.72, 5.37, 10.27], [10.33, 9.93, 7.58], [4.85, 3.93, 4.04], [4.47, 5.15, 6.91], [8.3, 6.99, 1.92]], "H": [[5.69, 0.82, 9.34], [5.23, 1.21, 2.17], [6.75, 10.3, 0.44], [8.13, 1.16, 1.17], [5.92, 4.64, 0.43], [7.43, 3.71, 0.42], [0.61, 0.55, 1.77], [4.45, 4.07, 3.02], [4.03, 1.2, 9.82], [9.25, 7.49, 1.64], [7.0, 4.44, 2.46], [10.33, 9.61, 0.44], [0.16, 8.16, 9.58], [1.89, 6.16, 6.78], [0.81, 6.77, 1.29], [5.27, 9.5, 0.9], [2.0, 9.69, 9.87], [2.38, 8.47, 1.27], [2.93, 2.41, 1.22], [8.71, 9.05, 0.19]], "Si": [[6.51, 7.6, 4.83], [8.05, 6.07, 0.21], [3.1, 7.13, 9.66], [9.72, 3.33, 7.66], [1.59, 2.8, 3.29], [3.06, 4.51, 8.02], [4.53, 2.21, 7.64], [0.52, 5.92, 8.94], [3.81, 5.0, 5.15], [4.02, 9.66, 8.15], [1.83, 4.75, 0.77], [4.95, 9.84, 4.03], [5.2, 6.74, 7.45], [8.93, 6.23, 3.72], [9.4, 9.2, 4.01], [7.26, 0.92, 3.74], [1.92, 2.69, 5.95], [4.55, 2.15, 4.45], [7.16, 2.33, 6.21], [6.25, 8.39, 9.42], [0.26, 2.6, 0.7], [9.83, 0.62, 6.11], [7.13, 8.58, 2.13], [8.12, 8.16, 7.52], [2.06, 0.04, 4.76], [9.49, 2.95, 4.58], [3.9, 7.75, 2.91], [9.27, 0.4, 8.94], [3.45, 7.95, 5.45], [1.53, 6.36, 3.57], [6.7, 4.26, 3.9], [1.38, 1.67, 8.21], [6.66, 4.46, 8.51], [8.0, 5.44, 6.46], [0.3, 7.44, 6.01]]}}, "density": {"method": "It's an input.", "g_per_cm3": 2.51}, "pressure": {"method": "The static pressure at that density, in r²SCAN+rVV10 by our DFT code.", "known_error": "It was within 1.5 GPa of VASP's in 19 films. It depends on the quench, and isn't a prediction of a deposited film's stress.", "gpa": -1.3}, "thermal_conductivity": {"method": "Calculated by the harmonic theory of Allen and Feldman, in r²SCAN+rVV10 without spin, by our plane-wave PAW DFT code. That relaxed the cell's atoms again at its volume, to 0.003 eV/Å, and found its force constants by perturbation theory, at 500 eV and the k-point (¼, ¼, ¼). They were interpolated to 4×4×4 wavevectors, with the long-ranged forces of the Born charges. A mode's diffusivity sums its couplings to the others by the heat flux, and we gave that sum's delta function a Gaussian's standard deviation of 2 meV, which is four spacings of the lower half of the modes. The modes have Bose–Einstein statistics, and the structure is frozen at every temperature. Anharmonicity, the long free paths of sound waves, any electrons' heat and a film's interfaces are left out.", "known_error": "It failed its check, and can read far too low. For 17 films of silicon nitride, silicon and carbon at room temperature, it gave a median 0.7 of the measured value, and 0.4 to 1.0 for eight in ten. It told them apart no better than one constant does. Hydrogenated silicon came out at a third of the measured value, and a bulk diamond-like carbon at under a tenth. Three carbon films read 0.8 to 1.5 at room temperature, and 0.4 to 0.9 at 100 K.", "cautions": ["Some of these results are doubtful; see the notes after them."], "at_300_k_w_per_m_k": 1.09, "along_x_y_and_z_at_300_k_w_per_m_k": [1.18, 1.22, 0.88], "by_temperature_w_per_m_k": {"100 K": 0.421, "150 K": 0.674, "200 K": 0.861, "250 K": 0.995, "300 K": 1.09, "400 K": 1.21, "500 K": 1.28, "600 K": 1.33}, "notes_on_the_results": {"cautions": ["In this cell, halving or doubling the Gaussian changes the value at 100 K by 22%."]}}, "dielectric_response": {"method": "Perturbation theory in r²SCAN+rVV10 by our DFT code, on a shifted 2×2×2 mesh, with the ions' part from the harmonic modes at Γ. One soft mode can dominate that part in a cell.", "known_error": "These weren't checked against measurements, and defect levels in a quenched cell's gap can inflate them. In 16 cells the electronic constant was a median 7% above that of a method in VASP, and the static one 11%.", "electronic_dielectric_constant": 6.93, "static_dielectric_constant": 9.89, "mean_born_charges_e": {"C": -1.56, "H": -0.04, "Si": 2.56}}, "run_times": ["r²SCAN+rVV10 relaxation, perturbation theory with a field and Allen–Feldman sums in our DFT code (112 atoms): 622 s on 16 vCPUs (AMD EPYC)."]}